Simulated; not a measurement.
{"formula": "Ba3GdScS6", "space_group": "R-3c", "property": "electric field gradients and quadrupole couplings", "method": {"name": "r²SCAN+rVV10", "program": "dft", "known_error": "In our tests on 74 crystals, none a known magnet or with a U, 83 quadrupole couplings lay typically 10% from the measured ones, but small ones can be far off, and in four salts with nearly degenerate d orbitals Fe's Mössbauer splittings were mostly 1.6 to 3 times too large."}, "notes": ["The gradients are for atoms at rest. Vzz is the tensor's principal value of largest size. A coupling is the size of eQVzz/h, for the isotope's tabulated quadrupole moment Q (Stone, IAEA, INDC(NDS)-0833, 2021).", "Spin–orbit coupling is left out, which can move the gradients at and beside Gd. In our tests it moved some heavy elements' by next to nothing, and Bi's in Bi₂Se₃ by over half.", "The gradient at Gd is less sure than the known error says: in our tests on three metals, Gd's was 0.4 to 1.6 times the measured one.", "The gradients are those of the magnetic state, whose order, uneven filling of the orbitals or slight distortion can give a site a gradient or an asymmetry that the structure's symmetry forbids. Where it makes a site's atoms differ, the largest is given. An NQR line leaves out the hyperfine field of that order, which would split it.", "The remaining notes are on the crystal's structure and ground state.", "The gap in r²SCAN+rVV10 is typically 20 to 30% too narrow, by our tests.", "r²SCAN+rVV10 can choose the wrong magnetic order, or give one to a crystal that really has none."], "caution": "The crystal's structure or ground state is in some doubt; see the notes after the results.", "values": {"sites": {"Ba": {"Vzz_1e21_V_per_m2": 5.55, "asymmetry": 0.06, "isotope": "137Ba", "quadrupole_coupling_size_MHz": 31.7, "highest_NQR_line_MHz": 15.9}, "Gd": {"Vzz_1e21_V_per_m2": -19.1, "asymmetry": 0.0, "isotope": "155Gd", "quadrupole_coupling_size_MHz": 587, "highest_NQR_line_MHz": 294}, "Sc": {"Vzz_1e21_V_per_m2": -0.93, "asymmetry": 0.0, "Vzz_axis": "along c", "isotope": "45Sc", "quadrupole_coupling_size_MHz": 4.94, "highest_NQR_line_MHz": 1.06}, "S": {"Vzz_1e21_V_per_m2": 0.7, "asymmetry": 0.7, "isotope": "33S", "quadrupole_coupling_size_MHz": 1.17, "highest_NQR_line_MHz": 0.629}}}, "structure": {"cell": {"a": 12.077, "c": 13.845}, "sites": [["Ba", "18e", 0.3763, 0, 0.25], ["Gd", "6a", 0, 0, 0.25], ["Sc", "6b", 0, 0, 0], ["S", "36f", 0.0241, 0.1803, 0.3856]], "relaxed_in": "r²SCAN+rVV10", "starting_structure": "a guess, made by putting other elements into another crystal's structure, and relaxing or resizing it with learned potentials"}, "ground_state": {"method": "r²SCAN+rVV10", "program": "dft", "energy_above_hull_meV_per_atom": 0, "magnetic_order": "ferromagnetic", "kind_of_order_is_decided_in_this_method": false}, "notes_on_the_results": {"notes": ["The remaining notes are on the crystal's structure and ground state.", "The magnetic order is undecided, since the lowest states are too close to rank with confidence.", "The gap depends on the order: in r²SCAN+rVV10 and on the same k-points, another state, with opposed spins and no net moment, has a gap that is 0.12 eV wider."]}, "run_times": {"this_property": ["r²SCAN+rVV10 single point with electric field gradients (22 atoms, 80 k-points, spin-polarised): 52 s on 16 vCPUs (Intel Xeon)."]}}